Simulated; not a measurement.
{"what": "Modifying a surface, as before an etch: OH replaced by Cl, on α-quartz SiO₂(0001) with 9.7 geminal silanols per nm²", "coverage": "14 exchanges in the cell, which is 9.7 per nm², or 2 for each (1×1) cell of the unreconstructed face", "series": "The coverage changes, through 1, 5, 9 and 14 in the cell.", "method": "Plane-wave PAW DFT in our DFT code, with a smooth cutoff centred on 570 eV, a Γ-centred 2×2 mesh, a dipole correction, and Gaussian smearing of 0.02 eV, extrapolated to zero. Slabs and gases were relaxed in r²SCAN+rVV10. RPBE, rev-vdW-DF2 and HSE06 are single points on the r²SCAN+rVV10 structures and lattice, and of those only rev-vdW-DF2 has dispersion. The cell keeps the untreated lattice, so a modified layer can be strained. Energies have no zero-point, thermal or spin–orbit terms, and none is a barrier. Each slab's energy had a search for lower electronic states, spin-polarised ones included (a lighter one in HSE06). Each gas is the lowest of a few shapes, in each functional's own lowest spin, which needn't be the measured ground state.", "starting_surface": "H₂₈O₈₄Si₃₅, over 143.6 Å². The slab was cut from the bulk crystal, with five planes of Si. Its lowest layers are held at the bulk's places, and their cut bonds are capped with OH. Its top was annealed with the learned potential PET-MAD-S 1.6, and r²SCAN+rVV10 then chose among several forms.", "search": "Basin hopping with short anneals, on the learned potentials PET-MAD-XS and PET-MAD-S (1.6), which have no spin, tried 58,561 structures, with the added atoms on the surface, in its bonds and beneath it. From the lowest, 200 more were tried on another learned potential. The lowest structures from other starting surfaces and with other added elements were also tried here, first on a learned potential. The structure shown was missed by this coverage's own search, and taken from another calculation of the same atoms. The surface's own atoms could move, but none was added or lost beyond the exchange, which fixes only the net composition. A structure didn't count if a molecule had come off (but for a hydride that hydrogen bonds hold), if two like added atoms had bonded, if one lay among the held atoms, or if it stood over 6 Å above the starting top. DFT calculated 21 of them and relaxed 8, with PET-MAD-S choosing the optimiser's steps. The lowest in this cell needn't be the real surface's form, nor one that it can reach.", "known_errors": "This surface's values haven't been checked against measurements. On elemental metals, r²SCAN+rVV10 overbound 14 measured adatoms by a mean 12% of their bonds (0.41 eV), and RPBE erred by 5%. Against nine measured enthalpies of reactions among main-group gases, the bare electronic energies were off by a mean 2% (0.16 eV) in r²SCAN+rVV10, 8% in RPBE, 5% in rev-vdW-DF2 and 2% in HSE06. Against four of tungsten's fluorides, which also lack spin–orbit coupling, r²SCAN+rVV10 overbound by a mean 7% (0.9 eV). Removal energies haven't been checked against measurements, and aren't etch rates. They can jump by several eV between coverages, with how well the hole heals. Of about 1,600 whose remaining atoms another calculation also reached, a fifth were over 10% lower with the rest in its lowest known form. RPBE's removal energies can be far below the others'. In one test each on Si, TiN and HfO₂, relaxing the slabs in RPBE at its own volume raised them by 1, 5 and 19% (up to 0.65 eV), which closed under a fifth of that difference. A second search, twice as hard and from another seed, ended over 0.05 eV a cell above or below the first in 3 of 78 plain overlayers, and in 33 of 76 rebuilt layers. Those 33 differed by a median 3% of the mean reaction energy (0.04 eV), and four by over 10%. On the same structures and one k-point, VASP differed from our DFT code by a mean 0.7% in both 173 reaction energies (0.01 eV) and 100 removal energies (0.03 eV). Lower structures can still have been missed. A rebuilt layer's shift of levels depends on the structure that its search ended in, which all the methods share. In 76 such layers a second search moved it by a mean 22% (0.24 eV) in r²SCAN+rVV10, and by up to 2 eV, with a change of sign. It moved 78 plain overlayers' shifts by a mean 4%, and seven of those by 0.05 to 0.5 eV.", "lowest_structure_in_r²SCAN+rVV10": "Back bonds broken in the cell, besides those of the atoms that were exchanged: 2. Added atoms that lie beneath a neighbour: 0. Atoms other than H, N, O, S and halogens that lie over 1.2 Å from the starting places that they best match: 4 Si (up to 6.9 Å; 2 lifted by over 1.5 Å, and at most 5.3). New bonds among the surface's own atoms: 2 Si–O. New bonds to the starting surface's terminal groups aren't counted, though those can take part.", "reaction_energies_eV (negative is downhill)": [{"reaction": "OH(surface) + HCl(g) → Cl(surface) + H₂O(g)", "mean_from_the_starting_surface": {"r²SCAN+rVV10": 0.48, "RPBE": 0.37, "rev-vdW-DF2": 0.44, "HSE06": 0.45}, "methods_on_its_sign": "they agree", "mean_from_9_to_14_in_the_cell": {"r²SCAN+rVV10": 0.52, "RPBE": 0.37, "rev-vdW-DF2": 0.47, "HSE06": 0.46}}, {"reaction": "OH(surface) + 1/2 Cl₂(g) → Cl(surface) + 1/2 O₂(g) + 1/2 H₂(g)", "mean_from_the_starting_surface": {"r²SCAN+rVV10": 2.0, "RPBE": 1.83, "rev-vdW-DF2": 2.01, "HSE06": 2.08}, "methods_on_its_sign": "they agree"}], "taking_off_an_atom": {"about": "The energy to take one atom of the surface into the gas, alone or with ligands from within 5 Å. PET-MAD-S ranked up to 12 unlike atoms that have enough within that reach, mostly with only their own and the nearest others, and DFT relaxed what the easiest of those left behind. That had no further search, so each value is an upper bound on its reaction's energy in this cell. A lone atom was taken from a modified site. Bonds and moves are net changes, since a like atom can drop into the hole. Only these products were tried.", "from_this_surface": [{"leaves_as": "SiCl₄(g)", "its_unpaired_electrons_in_r²SCAN+rVV10": 0, "energy_eV": {"r²SCAN+rVV10": 1.39, "RPBE": 0.11, "rev-vdW-DF2": 1.22, "HSE06": 0.66}, "methods_on_the_sign": "they agree", "bonds_cut": {"Si–O": 2, "Si–Cl": 2}, "net_bonds_gained_by_the_rest": {"Si–O": 2}, "its_ligands": "It had 2 of its 4 ligands, and took 2 from other atoms.", "atoms_tried": 5, "largest_move_of_the_rest_Å": 2.28}]}, "the_modified_layer": {"about": "All in r²SCAN+rVV10, as means over each group. For the surface's own atoms, two numbers are the values before and after the modification. Bonds are judged by distance. A back bond joins two of the starting surface's atoms, other than H and terminal groups, and counts as broken once it's 25% longer or another atom has gone into it. ICOHP (more negative for a stronger covalent bond, and not a bond energy) and the bond order ICOBI come from our DFT code's own, still provisional projection, and compare only between bonds of the same elements. Bader's charges are left out where their basins are in doubt. Löwdin's depend on the projection, and show only trends.", "added_atoms": [{"atoms": "14 Cl, bonded to 1 Si", "height_over_those_Å": 1.03, "Bader_charge_e": -0.77, "Löwdin_charge_e": -0.21, "Cl–Si": {"length_Å": 2.018, "ICOHP_eV": -8.2, "ICOBI": 0.92}}], "lowest_and_highest_added_atom_over_the_starting_top_Å": [-3.65, 3.57], "mean_distance_to_the_nearest_like_added_atom_Å": {"Cl": 3.31}, "the_surface's_atoms": [{"atoms": "6 Si, bonded to 1 Cl of the added atoms", "rise_Å": -0.03, "Bader_charge_e": [3.35, 3.3], "change_of_Löwdin_charge_e": -0.16, "back_bonds_an_atom": {"before": 2.7, "kept": 2.3, "lost_in_the_exchange": 0.3, "new": {"O": 0.2}}, "kept_back_bonds": {"to": "O", "length_Å": [1.618, 1.613], "ICOHP_eV": [-9.0, -8.84], "ICOBI": [0.748, 0.753]}}, {"atoms": "2 Si, bonded to 2 Cl of the added atoms", "rise_Å": -0.01, "Bader_charge_e": [3.35, 3.22], "change_of_Löwdin_charge_e": -0.33, "back_bonds_an_atom": {"before": 2.0, "kept": 2.0}, "kept_back_bonds": {"to": "O", "length_Å": [1.62, 1.61], "ICOHP_eV": [-8.92, -8.64], "ICOBI": [0.742, 0.753]}}, {"atoms": "2 lifted Si, bonded to 2 Cl of the added atoms", "rise_Å": 4.07, "Bader_charge_e": [3.35, 3.22], "change_of_Löwdin_charge_e": -0.31, "back_bonds_an_atom": {"before": 3.0, "kept": 1.0, "broken": 1.0, "lost_in_the_exchange": 1.0, "new": {"O": 0.5}}, "kept_back_bonds": {"to": "O", "length_Å": [1.614, 1.61], "ICOHP_eV": [-9.14, -8.57], "ICOBI": [0.756, 0.741]}}], "broken_back_bonds_in_the_cell": 2}, "levels_eV": {"about": "The edges are the highest filled and lowest empty levels on the mesh, from the vacuum over the top face. The whole slab's are often states of its untreated back, so the upper half's take only levels with a third or more of their weight above about the starting slab's middle, and can jump by 1 eV or more as a level crosses that share. They are a thin slab's, which may be surface states, and aren't the bulk's ionisation energy or electron affinity.", "edges": {"r²SCAN+rVV10": {"before": {"whole_slab": [-8.36, -1.91], "upper_half": [-8.38, -1.91]}, "after": {"whole_slab": [-8.35, -2.27], "upper_half": [-8.35, -1.58]}}, "HSE06": {"before": {"whole_slab": [-9.29, -1.64], "upper_half": [-9.29, -1.64]}, "after": {"whole_slab": [-9.02, -2.01], "upper_half": [-9.02, -1.43]}}}, "rise_of_the_vacuum_level_over_the_held_atoms'_potential": {"r²SCAN+rVV10": 0.46, "RPBE": 0.47, "rev-vdW-DF2": 0.41, "HSE06": 0.45}}, "other_structures": {"others_that_r²SCAN+rVV10_relaxed_to_within_0.01_to_0.2_eV_a_cell": 0, "some_with_other_sites_or_bonds (which needn't be the next lowest)": [{"r²SCAN+rVV10_energy_above_this_one_eV_a_cell": 1.16, "added_atoms": "13 Cl bonded to 1 Si; 1 Cl bonded to 1 Si, with at least one of those over 0.6 Å above it. Broken bonds of the surface's own: 1. New ones: 1."}, {"r²SCAN+rVV10_energy_above_this_one_eV_a_cell": 1.44, "added_atoms": "14 Cl bonded to 1 Si. Broken bonds of the surface's own: 0."}]}, "structure": {"about": "Relaxed in r²SCAN+rVV10, in Cartesian Å, and without its 49 deepest atoms.", "cell": [[12.878, 0.0, 0.0], [-6.439, 11.153, 0.0], [0.0, 0.0, 29.0]], "added": ["Cl 5.22 8.09 14.87", "Cl -4.83 9.76 14.61", "Cl -2.31 6.38 14.00", "Cl 8.21 4.07 13.67", "Cl 10.30 0.86 12.20", "Cl 5.05 3.65 11.53", "Cl 1.55 0.67 11.50", "Cl 4.22 7.14 11.39", "Cl -3.27 8.96 11.33", "Cl 6.58 0.74 11.27", "Cl 10.64 3.81 11.08", "Cl 1.03 6.78 11.03", "Cl 0.72 3.70 9.42", "Cl 3.69 4.97 7.64"], "others": ["Si 6.88 8.36 13.75", "O 7.67 6.96 13.68", "Si 8.79 5.94 13.15", "O 6.49 8.83 12.26", "O 8.92 6.08 11.55", "Si 5.58 8.55 10.96", "O 4.93 9.95 10.50", "Si 10.81 0.29 10.33", "Si -3.09 5.47 10.33", "Si 6.07 2.43 10.28", "Si -3.97 10.52 10.26", "O -1.95 6.42 9.74", "O 7.40 3.15 9.74", "O 6.46 8.04 9.70", "O 11.89 1.27 9.64", "O 3.77 0.05 9.63", "O 2.00 9.07 9.37", "O 9.52 0.29 9.35", "Si 1.07 7.76 9.26", "O 8.81 5.21 9.07", "O -4.97 10.10 9.06", "O 5.15 2.14 8.99", "O -0.42 8.31 8.92", "Si -0.54 2.37 8.55", "Si 7.82 4.09 8.50", "Si 2.26 10.38 8.46", "Si 6.89 8.98 8.46", "Si -1.56 7.27 8.43", "Si 4.14 1.02 8.41", "O 1.48 6.75 8.05", "O 0.93 11.12 7.92", "O -1.78 3.17 7.91", "O -2.82 8.07 7.86", "O 6.56 4.84 7.84", "O 2.81 1.70 7.82", "O 5.61 9.71 7.80", "O 8.54 3.23 7.34", "O 0.24 1.65 7.33", "O 7.55 8.10 7.28", "O 4.84 0.18 7.23", "O -0.92 6.37 7.22", "O 3.07 9.86 7.17", "Si 0.63 6.27 6.73", "Si 10.01 3.04 6.71", "Si 5.44 4.66 6.71", "Si -0.11 11.04 6.69", "Si 1.70 1.46 6.68", "Si -3.87 7.85 6.65", "Si 4.53 9.48 6.62", "O 0.90 4.79 6.12", "O 10.06 1.55 6.10", "O -4.66 11.12 6.10", "O 4.54 7.97 6.08", "O 5.44 3.17 6.08", "O 9.09 6.35 6.07", "O -0.08 9.55 6.06", "O 10.31 4.11 5.53", "O 1.04 7.28 5.52", "O 6.69 0.94 5.52", "O 5.70 5.70 5.50", "O 1.99 2.50 5.48", "O -3.50 8.87 5.46", "O 4.87 10.48 5.40", "Si -3.97 10.30 4.89", "Si 1.54 3.93 4.89", "Si 0.63 8.71 4.89", "Si 6.14 2.33 4.89", "Si 5.22 7.11 4.89", "Si 10.74 0.74 4.89", "Si -3.05 5.52 4.89"]}, "run_times": ["r²SCAN+rVV10 relaxation of the starting surface in our DFT code, with other functionals' single points (147 atoms): 411 s on 16 vCPUs (AMD EPYC).", "r²SCAN+rVV10 relaxations of a gas in our DFT code, with other functionals' single points, 6 runs (2 to 5 atoms): 29 to 800 s each on 8 vCPUs (AMD EPYC).", "relaxations with the treatment undone, on the learned potential PET-MAD-S (1.6): 452 s on 16 vCPUs (AMD EPYC 9755).", "HSE06 single points in our DFT code, from r²SCAN+rVV10's states (147 atoms): 38 s on one H200.", "basin hopping on the learned potentials PET-MAD-XS and PET-MAD-S (1.6), 2 runs (133 atoms): 6,315 to 12,262 s each on 16 vCPUs (Intel Xeon).", "random changes to structures, with no calculation: 6 s on 4 vCPUs (AMD EPYC).", "relaxations with a learned potential, and not DFT, 6 runs (133 atoms): 1 to 22 s each on one shared H100.", "r²SCAN+rVV10 relaxations of a coverage's candidates in our DFT code, with other functionals' single points, 2 runs (133 atoms): 844 to 1,298 s each on 16 vCPUs (AMD EPYC, AMD EPYC 9755).", "r²SCAN+rVV10 relaxations of the surfaces that products leave behind, in our DFT code, with other functionals' single points (128 atoms): 812 s on 16 vCPUs (AMD EPYC 9755).", "HSE06 single points in our DFT code, from r²SCAN+rVV10's states (133 atoms): 74 s on one H100."]}